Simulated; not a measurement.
{"formula": "C28H29ClCuN3O4", "space_group": "P1", "property": "relaxed structure and formation energy", "method": {"name": "r²SCAN+rVV10", "program": "dft", "known_error": "On molecular and organic crystals with hydrogen in our tests, none with a Hubbard U, it put 14 formation energies 0.1 eV per atom below their measured enthalpies, and made volumes 5% too small, on average. Its competing phases and elements may have used any of our builds. Put on one zero, their energies agreed within 0.13 meV per atom in nine of ten, but about one magnetic run in fifty ended in another state."}, "notes": ["The hull is built from a list of measured and predicted phases of these elements, in the same method. Most of those were relaxed by a learned potential and then loosely by DFT, which in a few left the potential's cell as it was.", "In our tests the cohesive energies of 22 transition metals missed by 0.4 eV per atom on average, and a compound carries its elements' errors in proportion.", "The formation energy leaves out zero-point energy, which matters with so much hydrogen.", "The cohesive energy is relative to free atoms, and not to free molecules.", "An organic compound can lie far above the hull and still keep, since its bonds change only over high barriers.", "The groups are judged by their atoms' distances, and leave out bonds to metals.", "A label such as N1 counts that element's sites, in the structure's order.", "The formation energy is relative to N₂ molecules, H₂ molecules, fcc Cu, graphite, O₂ molecules and Cl₂ molecules.", "Our list of phases has no other structure of this formula, so none was compared.", "r²SCAN+rVV10 puts Cu's and Ag's filled d levels too high, so such a compound's gap is typically 0.6 to 1.1 eV too narrow, and can close."], "caution": "Some of these results are doubtful; see the notes after them.", "structure": {"cell": {"a": 7.536, "b": 8.794, "c": 9.365, "alpha": 81.78, "beta": 87.11, "gamma": 77.89}, "sites": [["N", "1a", -0.0009, -0.0009, 0.0004], ["N", "1a", 0.0286, 0.8546, 0.7475], ["N", "1a", 0.8328, 0.2264, 0.7932], ["H", "1a", 0.0099, 0.4153, 0.7989], ["H", "1a", 0.1179, 0.9685, 0.4882], ["H", "1a", 0.1022, 0.9145, 0.2087], ["H", "1a", 0.129, 0.5422, 0.5688], ["H", "1a", 0.1782, 0.7939, 0.0735], ["H", "1a", 0.1099, 0.7938, 0.4132], ["H", "1a", 0.2339, 0.2432, 0.8848], ["H", "1a", 0.2555, 0.268, 0.6127], ["H", "1a", 0.3062, 0.8107, 0.4962], ["H", "1a", 0.29, 0.1005, 0.105], ["H", "1a", 0.4017, 0.5271, 0.8738], ["H", "1a", 0.4359, 0.6569, 0.129], ["H", "1a", 0.4448, 0.0549, 0.4975], ["H", "1a", 0.4985, 0.4898, 0.6192], ["H", "1a", 0.5272, 0.0886, 0.2456], ["H", "1a", 0.5489, 0.775, 0.9106], ["H", "1a", 0.5844, 0.3607, 0.075], ["H", "1a", 0.6056, 0.813, 0.6475], ["H", "1a", 0.6782, 0.51, 0.2875], ["H", "1a", 0.6778, 0.3064, 0.4625], ["H", "1a", 0.7679, 0.939, 0.4099], ["H", "1a", 0.7495, 0.9658, 0.9388], ["H", "1a", 0.8584, 0.1557, 0.5373], ["H", "1a", 0.8214, 0.1274, 0.1467], ["H", "1a", 0.8466, 0.6476, 0.4301], ["H", "1a", 0.8476, 0.8238, 0.0808], ["H", "1a", 0.8943, 0.5809, 0.9939], ["H", "1a", 0.8926, 0.3481, 0.491], ["H", "1a", 1.0032, 0.2115, 0.0727], ["Cu", "1a", 0.068, 0.066, 0.7744], ["C", "1a", 0.0134, 0.5387, 0.7845], ["C", "1a", 0.0811, 0.608, 0.6575], ["C", "1a", 0.0874, 0.7671, 0.641], ["C", "1a", 0.147, 0.9156, 0.0954], ["C", "1a", 0.1579, 0.8408, 0.5023], ["C", "1a", 0.2918, 0.1427, 0.8301], ["C", "1a", 0.3211, 0.9828, 0.0732], ["C", "1a", 0.3118, 0.1581, 0.6785], ["C", "1a", 0.3734, 1.0006, 0.9147], ["C", "1a", 0.427, 0.0392, 0.6136], ["C", "1a", 0.4665, 0.8853, 0.1726], ["C", "1a", 0.484, 0.8835, 0.847], ["C", "1a", 0.5243, 0.4439, 0.8508], ["C", "1a", 0.5096, 0.7213, 0.1873], ["C", "1a", 0.5152, 0.9046, 0.6977], ["C", "1a", 0.5617, 0.9616, 0.2538], ["C", "1a", 0.5771, 0.4232, 0.7098], ["C", "1a", 0.6263, 0.352, 0.9635], ["C", "1a", 0.6465, 0.6368, 0.2786], ["C", "1a", 0.6971, 0.8771, 0.3466], ["C", "1a", 0.7313, 0.3111, 0.6836], ["C", "1a", 0.7403, 0.7142, 0.3592], ["C", "1a", 0.7811, 0.2454, 0.9306], ["C", "1a", 0.7923, 0.2791, 0.535], ["C", "1a", 0.878, 0.8937, 0.9795], ["C", "1a", 0.9021, 0.1467, 0.0473], ["C", "1a", 0.9482, 0.6302, 0.8925], ["C", "1a", 0.9564, 0.7873, 0.87], ["O", "1a", 0.1641, 0.2286, 0.3202], ["O", "1a", 0.1287, 0.5014, 0.3298], ["O", "1a", 0.2203, 0.3991, 0.1106], ["O", "1a", 0.4226, 0.3447, 0.306], ["Cl", "1a", 0.2335, 0.3685, 0.2669]], "relaxed_in": "r²SCAN+rVV10", "before_relaxation": {"source": "a measured one from the Crystallography Open Database", "space_group": "P1", "cell": {"a": 7.715, "b": 8.887, "c": 9.361, "alpha": 83.77, "beta": 88.29, "gamma": 75.93}, "sites": [["N", "1a", 0, 0, 0], ["N", "1a", 0.0325, 0.8511, 0.7479], ["N", "1a", 0.8322, 0.2293, 0.7929], ["H", "1a", 0.0039, 0.4419, 0.7823], ["H", "1a", 0.075, 0.9233, 0.4696], ["H", "1a", 0.1142, 0.9136, 0.1885], ["H", "1a", 0.1155, 0.5513, 0.5732], ["H", "1a", 0.1863, 0.8103, 0.0661], ["H", "1a", 0.1976, 0.7624, 0.4434], ["H", "1a", 0.2286, 0.2221, 0.8839], ["H", "1a", 0.2586, 0.2516, 0.6343], ["H", "1a", 0.2648, 0.8712, 0.5359], ["H", "1a", 0.2839, 0.0814, 0.1063], ["H", "1a", 0.4124, 0.5139, 0.8738], ["H", "1a", 0.4564, 0.6673, 0.1328], ["H", "1a", 0.4596, 0.0589, 0.5251], ["H", "1a", 0.5015, 0.482, 0.6379], ["H", "1a", 0.5237, 0.07, 0.2469], ["H", "1a", 0.5366, 0.7881, 0.9012], ["H", "1a", 0.5877, 0.3605, 0.0621], ["H", "1a", 0.6023, 0.8293, 0.6581], ["H", "1a", 0.6983, 0.5333, 0.2758], ["H", "1a", 0.7062, 0.3457, 0.4695], ["H", "1a", 0.7595, 0.928, 0.3934], ["H", "1a", 0.7731, 0.9577, 0.9459], ["H", "1a", 0.7946, 0.1735, 0.5234], ["H", "1a", 0.8295, 0.1213, 0.1266], ["H", "1a", 0.8427, 0.6664, 0.4122], ["H", "1a", 0.8739, 0.8363, 0.0656], ["H", "1a", 0.9035, 0.5969, 0.9692], ["H", "1a", 0.9045, 0.2988, 0.5174], ["H", "1a", 0.9828, 0.2001, 0.0766], ["Cu", "1a", 0.0636, 0.06, 0.776], ["C", "1a", 0.0091, 0.5483, 0.7723], ["C", "1a", 0.0779, 0.6115, 0.6514], ["C", "1a", 0.0893, 0.7637, 0.6422], ["C", "1a", 0.1521, 0.9141, 0.0909], ["C", "1a", 0.1631, 0.8368, 0.5109], ["C", "1a", 0.2922, 0.1373, 0.8383], ["C", "1a", 0.3157, 0.9801, 0.0749], ["C", "1a", 0.3201, 0.159, 0.6894], ["C", "1a", 0.3663, 0.9972, 0.9175], ["C", "1a", 0.4371, 0.0441, 0.6253], ["C", "1a", 0.4639, 0.8794, 0.1702], ["C", "1a", 0.4816, 0.8843, 0.8481], ["C", "1a", 0.5181, 0.4391, 0.8523], ["C", "1a", 0.5181, 0.7241, 0.1843], ["C", "1a", 0.5189, 0.9075, 0.7029], ["C", "1a", 0.5581, 0.9591, 0.2517], ["C", "1a", 0.5711, 0.4211, 0.7153], ["C", "1a", 0.6231, 0.3511, 0.9643], ["C", "1a", 0.6621, 0.6441, 0.2715], ["C", "1a", 0.6971, 0.8731, 0.3399], ["C", "1a", 0.7281, 0.3124, 0.6877], ["C", "1a", 0.7481, 0.7211, 0.3499], ["C", "1a", 0.7794, 0.2437, 0.9304], ["C", "1a", 0.7901, 0.2791, 0.5353], ["C", "1a", 0.8869, 0.8965, 0.9774], ["C", "1a", 0.9021, 0.1441, 0.0473], ["C", "1a", 0.9511, 0.6386, 0.8833], ["C", "1a", 0.9635, 0.7889, 0.8666], ["O", "1a", 0.1521, 0.2851, 0.3283], ["O", "1a", 0.1621, 0.5461, 0.2863], ["O", "1a", 0.2171, 0.3911, 0.1177], ["O", "1a", 0.4175, 0.3481, 0.3013], ["Cl", "1a", 0.2321, 0.3977, 0.2631]]}}, "values": {"formation_energy_eV_per_atom": -0.053, "energy_above_hull_meV_per_atom": 305, "cohesive_energy_eV_per_atom": 4.82, "band_gap_eV": 2.35, "gap_is_direct": true, "least_direct_gap_eV": 2.35, "density_g_per_cm3": 1.58, "volume_Å3_per_atom": 9.1, "magnetic_order": "none", "covalent_groups_of_non_metals_per_formula_unit": {"C28H29N3": 1, "ClO4": 1}, "dimensions_of_bonding": 0, "is_polar": true, "nearest_neighbours_Å": {"H–C": 1.08, "N–C": 1.35, "C–C": 1.38, "O–Cl": 1.45, "N–Cu": 2.0}, "neighbours": {"N1": "3 C (2 at 1.46 and 1 at 1.47 Å) and 1 Cu at 2.18 Å", "N2 and N3": "2 C at 1.35 to 1.36 Å (119 to 120° apart) and 1 Cu at 2.00 to 2.04 Å", "H1, H2, H3, H4, H5, H6, H7, H8, H9, H10, H11, H12, H13, H14, H15, H16, H17, H18, H19, H20, H21, H22, H23, H24, H25, H26, H27, H28 and H29": "1 C at 1.08 to 1.10 Å", "Cu": "3 N (1 at 2.00, 1 at 2.04 and 1 at 2.18 Å) and 2 C at 2.06 and 2.26 Å [1 more C at 2.62 Å]", "C1, C2, C10, C12, C13, C14, C15, C16, C17, C18, C19, C20, C22 and C27": "1 H at 1.08 to 1.09 Å and 2 C at 1.38 to 1.40 Å (C–C–C 119 to 121°)", "C3, C21, C23 and C28": "1 N at 1.35 to 1.36 Å and 2 C at 1.38 to 1.51 Å", "C4, C25 and C26": "2 H at 1.09 to 1.10 Å (106 to 107° apart), 1 N at 1.46 to 1.47 Å and 1 C at 1.50 to 1.54 Å (N–C–C 111 to 114°)", "C5 and C24": "3 H at 1.09 to 1.10 Å and 1 C at 1.49 Å", "C6 and C8": "1 H at 1.09 Å, 2 C at 1.40 to 1.42 Å (C–C–C 120°) and 1 Cu at 2.06 to 2.26 Å", "C7": "1 H at 1.09 Å and 3 C (2 at 1.51 and 1 at 1.54 Å)", "C9 and C11": "3 C at 1.39 to 1.51 Å", "O1, O2, O3 and O4": "1 Cl at 1.45 Å", "Cl": "4 O at 1.45 Å"}, "lowest_mixture_of_other_formulas": [{"formula": "C", "share_of_atoms": 0.383}, {"formula": "NH3·H2O", "space_group": "Pbca", "share_of_atoms": 0.212, "formation_energy_eV_per_atom": -0.675}, {"formula": "CH4", "space_group": "I-43m", "share_of_atoms": 0.208, "formation_energy_eV_per_atom": -0.258, "structure_is_from": "the Materials Project"}, {"formula": "H2O", "space_group": "R-3", "share_of_atoms": 0.091, "formation_energy_eV_per_atom": -1.067, "structure_is_from": "the Materials Project"}, {"formula": "NH4Cl", "space_group": "P-43m", "share_of_atoms": 0.091, "formation_energy_eV_per_atom": -0.706, "structure_is_from": "the Materials Project"}, {"formula": "Cu", "share_of_atoms": 0.015}], "energy_above_that_mixture_meV_per_atom": 305}, "measured": ["Measured at 158 K: a = 7.715 Å, b = 8.887 Å, c = 9.361 Å, α = 83.77°, β = 88.29° and γ = 75.93° (Osako et al., Dalton transactions, 2005; COD 7000115). The relaxed volume is 3.0% smaller. In the measured cell, the relaxed fractional coordinates put the farthest atom 0.71 Å from its measured place. One Cu atom's 2 nearest C in the measured crystal lie at a mean of 2.30 Å, and in the relaxed one the same atoms lie at a mean of 2.16 Å. One Cl atom's 4 nearest O in the measured crystal lie at a mean of 1.38 Å, and in the relaxed one the same atoms lie at a mean of 1.45 Å. Either the calculation or the measurement may be at fault, since published coordinates are often much less sure than the cell."], "notes_on_the_results": {"notes": ["DFT reaches this structure both by itself and after a learned potential has taken the relaxation's first steps. No distortion of lower symmetry was looked for, except any that an order of spins or orbitals brings, so the crystal may be unstable against one.", "The crystal's relaxation moved far from the starting structure.", "The strongest bonds, judged by their lengths, form separate CuC₂₈N₃H₂₉ and ClO₄ groups, and the shortest contact between those is H–H at 2.05 Å. That joins two of one kind of part, and not parts of different kinds. Between atoms other than H it is C–O at 3.15 Å.", "No moments survive from a start with parallel spins.", "The band gap is direct, at the zone-boundary point k = (0.5, 0.5, 0). The valence bands are as high at the zone-boundary point k = (0, 0.5, 0), to within 0.01 eV. Here k is in the reciprocal axes of the conventional cell."]}, "run_times": {"relaxation_and_ground_state": ["The learned potential PET-MAD, first guess at the structure, which DFT may not use (66 atoms): 56 s on 4 vCPUs (Intel Xeon).", "r²SCAN+rVV10 single point, 2 runs (66 atoms, 18 k-points, spin-polarised): 26 to 30 s each on 16 vCPUs (AMD EPYC).", "r²SCAN+rVV10 relaxation, 4 runs (66 atoms): from 27 s (18 k-points, 2 steps) to 70 s (18 k-points, 16 steps) on 16 vCPUs, summing to 3.0 min.", "r²SCAN+rVV10 single point with band energies, 2 runs (66 atoms, 18 k-points): 38 s (bands at 23 k-points) and 39 s (bands at 79 k-points) on 16 vCPUs.", "Together these used 87 vCPU-minutes."]}}